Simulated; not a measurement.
{"subject": "Diffusion of one Cl adatom on bare tetragonal W₂N(001), of the β-Mo₂N type", "series": ["Adatoms on bare tetragonal W₂N(001), of the β-Mo₂N type, in which the adatom changes", "Cl adatoms on bare faces of compounds and semiconductors, in which the substrate changes"], "substrate": "The cell has W₆₄N₃₂ and one adatom, in 12.10 × 12.10 Å at 90°, and is 21.8 Å high. The slab was cut from the bulk crystal, with 4 atomic layers. The lowest 2 are held at the bulk's places. The best arrangements from annealing with the learned potential PET-MAD-S were at most 0.01 eV lower in DFT. Its lattice constants are r²SCAN+rVV10's. This ordered crystal is a model of the cubic phase, whose N atoms are disordered. So a structure in which the slab's atoms have moved far can count some of that gain as binding. The clean slab was relaxed in each semilocal method, also from one random shake, which found nothing lower by over 0.02 eV.", "method": {"rev-vdW-DF2": "Plane-wave PAW in the DFT code, with a cutoff of 510 eV (the middle of a smooth one), 3 × 3 k-points centred on Γ, Gaussian smearing of 0.15 eV extrapolated to zero, and a dipole correction. Sites and saddles were run without spin, unless a test of each found a lower magnetic state. Each site and saddle is converged to 0.03 eV/Å on DFT's own forces, and each saddle's DFT curvature along its path is negative or nearly zero, unless a doubt says otherwise. Forces had an SCF tolerance of 1e-6 eV an atom, which is looser than the default. Each energy had the default, and the program's search for lower electronic states. In a magnetic slab that search keeps the order of the slab's moments.", "r²SCAN+rVV10": "Converged in the same way in the same cell, with a cutoff of 510 eV. Its points began at rev-vdW-DF2's, and it had no search of its own for other sites or paths.", "RPBE": "Converged in the same way in the same cell, with a cutoff of 510 eV. rev-vdW-DF2's points didn't give its barriers, so it had a search of its own, from those paths.", "search": "The learned potential PET-MAD-S v1.6.0 and then PET-OMAD-S v1.0.0, corrected to this case's 40 rev-vdW-DF2 points, proposed the structures. From 9 unlike places it found 3 sites and traced 6 paths between sites. Exchange with the surface's atoms isn't covered. Every energy here is DFT's, but which sites a saddle joins, and the stability of each point in other directions, rest on that corrected potential.", "left_out": "The energies have no zero-point or thermal part, and no spin–orbit coupling. The cell is neutral, and the surface has no defects but those named."}, "known_errors": ["Against 87 measured barriers on flat faces, mostly of metals, r²SCAN+rVV10's median error is 26% (0.08 eV), more often too high than too low, which misses our mark of 20%. Between cases that share an adatom or a substrate and differ by over 0.1 eV, it has the right order in 169 of 186 pairs, with a mean error of 47% of the mean difference. The measurements have errors too, and those of different laboratories sometimes differ severalfold. Only 9 of them aren't on metals (Ge(001), Si(001), TiO2(110), graphene), and there the median error is 31% (0.09 eV), or 26% in PBEsol.", "Against 26 measured adsorption energies of metal atoms, nearly all on metals, r²SCAN+rVV10's median error is 26% (0.53 eV; always guessing the measured median gives 15%), and it binds too strongly in 21. That misses our mark of 10%.", "A harder search from other starts, begun on another potential, was made for 19 random cases of this sort (4 slower ones, on the less symmetric faces above all, had not ended, and may do worse). It changed 1 of 18 barriers by over 0.03 eV (+0.12 eV), and 3 more had a value in only one of the searches. Rearranged structures are only met by chance, and it met one over 0.1 eV below the usual search's lowest in 4 of those cases. In one its lowest site was 0.1 eV (3%) lower.", "Thicker or wider slabs of this sort weren't tried with an adatom."], "meanings": "An adsorption energy is from the clean slab and the free atom, and is negative where the atom binds. A barrier for hopping is the highest saddle on the lowest route that was found from the adatom's lowest site to a copy of it, less that site's energy. A structure counts as rearranged, and not as a site, if an atom of the slab has left its place, or if the adatom lies over 2 Å below where it would touch the slab from above (by covalent radii).", "doubts": ["Some of these results are doubtful; see the notes after them."], "energies_eV": {"barrier for hopping, in the easiest direction": {"rev-vdW-DF2": 0.141, "r²SCAN+rVV10": 0.16, "RPBE": 0.192}, "adsorption energy": {"rev-vdW-DF2": -4.218, "r²SCAN+rVV10": -4.463, "RPBE": -3.8}}, "agreement_between_methods": ["The barrier for hopping spans 0.051 eV among these 3 methods, or 31% of their mean size.", "The adsorption energy spans 0.663 eV among these 3 methods, or 16% of their mean size.", "They agree on the sign of each energy that more than one of them gives."], "rates_per_second": {"about": "At 25, 100, 250 and 400 °C, for crossing one copy of that saddle from the site that its barrier counts from, by transition-state theory with no tunnelling or recrossing. Every method takes rev-vdW-DF2's prefactors, which treat the adatom alone, on a held slab, as a quantum harmonic oscillator. The prefactors haven't been checked against measurements, and an error of 0.1 eV in a barrier changes a rate 49-fold at 25 °C and 5.6-fold at 400 °C.", "hopping, in the easiest direction": {"prefactor": "4.1e12, 4.1e12, 4.1e12, 4.1e12 (from vibrations of 3.0, 3.4 and 7.2 THz at the site, and 2.3 and 7.8 THz across the saddle)", "note": "The barrier is under 3 kT from 400 °C in rev-vdW-DF2 and r²SCAN+rVV10. The motion is then no longer by separate hops, and the rate is only a scale.", "rev-vdW-DF2": "1.7e10, 5.1e10, 1.8e11, 3.6e11", "r²SCAN+rVV10": "8.1e9, 2.8e10, 1.2e11, 2.6e11", "RPBE": "2.3e9, 1.0e10, 5.8e10, 1.5e11", "fastest_over_slowest": "7.3, 4.9, 3.1, 2.4"}}, "routes_in_rev-vdW-DF2": {"barrier for hopping, in the easiest direction": "Routes of this height span the whole plane. On the corrected potential one of them has 4 moves, of 1.3, 0.8, 1.3 and 1.4 Å, and advances by (3.0, 3.0) Å."}, "sites_and_saddles_in_rev-vdW-DF2": {"lowest site": {"nearest_neighbours_A": "1 W at 2.53, 1 W at 2.64", "height_over_the_clean_slab's_outermost_atom_A": 1.81, "most_displaced_atom_of_the_slab": "N, by 0.20 Å", "adatom's_Bader_charge_e": -0.6, "adatom's_Hirshfeld_moment_muB": 0.0, "change_in_the_work_function_eV": 0.13, "atoms_around_the_adatom_A": "Cl 0.00 0.00 0.00; W 0.40 -1.45 -2.03; W 0.48 1.46 -2.14; N 2.08 0.02 -2.00; N -1.04 -3.02 -1.79; W -2.56 1.58 -2.08; W -2.57 -1.49 -2.18; N -1.02 3.06 -1.80; W -1.02 0.04 -3.82"}, "saddle of the hop": {"energy_over_the_lowest_site_eV": 0.141, "nearest_neighbours_A": "1 W at 2.43", "height_over_the_clean_slab's_outermost_atom_A": 1.97, "most_displaced_atom_of_the_slab": "W, by 0.07 Å", "adatom's_Bader_charge_e": -0.61, "adatom's_Hirshfeld_moment_muB": 0.0, "change_in_the_work_function_eV": 0.24, "adatom's_rough_share_of_the_motion_along_the_path": 0.98, "atoms_around_the_adatom_A": "Cl 0.00 0.00 0.00; W 0.59 0.59 -2.29; N -0.90 2.17 -2.02; N 2.17 -0.90 -2.02; W -2.41 0.65 -2.23; W 0.65 -2.41 -2.23; W -2.41 -2.42 -2.34; W -0.88 -0.88 -3.98"}, "other site 1": {"energy_over_the_lowest_site_eV": 0.015, "nearest_neighbours_A": "1 W at 2.36", "height_over_the_clean_slab's_outermost_atom_A": 2.18, "most_displaced_atom_of_the_slab": "N, by 0.09 Å", "adatom's_Bader_charge_e": -0.6, "adatom's_Hirshfeld_moment_muB": 0.0, "change_in_the_work_function_eV": 0.28, "atoms_around_the_adatom_A": "Cl 0.00 0.00 0.00; W 0.09 -0.08 -2.36; N -1.44 -1.63 -2.26; N 1.63 1.44 -2.26; W -2.95 -0.12 -2.54; W 0.12 2.96 -2.54; W 0.07 -3.14 -2.55; W 3.14 -0.07 -2.55"}, "other site 2": {"energy_over_the_lowest_site_eV": 0.13, "nearest_neighbours_A": "1 W at 2.40", "height_over_the_clean_slab's_outermost_atom_A": 2.08, "most_displaced_atom_of_the_slab": "W, by 0.07 Å", "adatom's_Bader_charge_e": -0.6, "adatom's_Hirshfeld_moment_muB": 0.0, "change_in_the_work_function_eV": 0.29, "atoms_around_the_adatom_A": "Cl 0.00 0.00 0.00; W -0.28 -0.28 -2.37; N -1.84 1.24 -2.13; N 1.24 -1.84 -2.13; W -0.32 2.76 -2.35; W 2.76 -0.32 -2.35; W -3.36 -0.29 -2.35; W -0.29 -3.36 -2.35"}}, "in_the_other_searches": {"RPBE": {"lowest site": {"nearest_neighbours_A": "1 W at 2.40", "size_of_the_adatom's_moment_muB": 0.0}, "saddle of the easiest hop": {"nearest_neighbours_A": "1 W at 2.51", "size_of_the_adatom's_moment_muB": 0.0}}}, "clean_surface": {"work_function_eV": {"rev-vdW-DF2": 4.22, "r²SCAN+rVV10": 3.87, "RPBE": 3.7}, "top_layer's_d_band_centre_from_the_Fermi_level_eV": {"rev-vdW-DF2": {"W": -0.22}}, "largest_Hirshfeld_moment_of_an_atom_muB": {"rev-vdW-DF2": 0.0, "r²SCAN+rVV10": 0.42, "RPBE": 0.0}}, "free_atom": {"moment_muB": {"rev-vdW-DF2": 1.0, "r²SCAN+rVV10": 1.0, "RPBE": 1.0}}, "notes_on_the_results": {"doubts": ["The clean slab is magnetic in r²SCAN+rVV10 (up to 0.42 μB on an atom), but not in rev-vdW-DF2 and RPBE. That magnetism may be an error of the functional, which its values then carry."]}, "run_times": ["r²SCAN+rVV10 relaxation of a clean slab (96 atoms): 4,241 s on 16 vCPUs (AMD EPYC).", "rev-vdW-DF2 relaxation of a clean slab, 2 runs (96 atoms): 83 to 609 s each on 16 vCPUs (AMD EPYC).", "search for sites and paths on the learned potential PET-MAD-S v1.6.0 (97 atoms): 273 s on 8 vCPUs (Intel Xeon).", "rev-vdW-DF2 single points that steer the search in the DFT code, 3 runs (97 atoms): 253 to 324 s each on 16 vCPUs (AMD EPYC, Intel Xeon).", "search for sites and paths on the learned potential PET-OMAD-S v1.0.0, corrected to the DFT points so far, 9 runs (97 atoms): 174 to 417 s each on 8 vCPUs (AMD EPYC, Intel Xeon).", "rev-vdW-DF2 points that settle a minimum, and its search for lower states, in the DFT code, 3 runs (97 atoms): 723 to 1,287 s each on 16 vCPUs (Intel Xeon, Intel Xeon 6975P-C).", "rev-vdW-DF2 points that settle a saddle, and its search for lower states, in the DFT code, 5 runs (97 atoms): 634 to 1,625 s each on 16 vCPUs (AMD EPYC, Intel Xeon, Intel Xeon 6975P-C).", "rev-vdW-DF2 single point of a clean slab, with the search for lower states, in the DFT code (96 atoms): 494 s on 16 vCPUs (AMD EPYC).", "rev-vdW-DF2 states of a free atom in the DFT code (1 atoms): 149 s on 8 vCPUs (AMD EPYC).", "rev-vdW-DF2 single points for the adatom's vibrations in the DFT code, 2 runs (97 atoms): 460 to 559 s each on 16 vCPUs (AMD EPYC 9755, Intel Xeon).", "r²SCAN+rVV10 single point of a clean slab, with the search for lower states, in the DFT code (96 atoms): 2,862 s on 16 vCPUs (AMD EPYC).", "r²SCAN+rVV10 states of a free atom in the DFT code (1 atoms): 708 s on 8 vCPUs (Intel Xeon).", "r²SCAN+rVV10 points that settle a minimum, and its search for lower states, in the DFT code, 3 runs (97 atoms): 1,103 to 5,266 s each on 32 vCPUs (AMD EPYC, Intel Xeon).", "r²SCAN+rVV10 points that settle a saddle, and its search for lower states, in the DFT code, 3 runs (97 atoms): 1,130 to 7,840 s each on 32 vCPUs (AMD EPYC, Intel Xeon).", "RPBE relaxation of a clean slab, 2 runs (96 atoms): 103 to 472 s each on 16 vCPUs (AMD EPYC).", "RPBE single point of a clean slab, with the search for lower states, in the DFT code (96 atoms): 574 s on 16 vCPUs (AMD EPYC).", "RPBE states of a free atom in the DFT code (1 atoms): 71 s on 8 vCPUs (Intel Xeon).", "RPBE points that settle a minimum, and its search for lower states, in the DFT code, 4 runs (97 atoms): 1,072 to 2,459 s each on 16 vCPUs (AMD EPYC, AMD EPYC 9755, Intel Xeon).", "RPBE points that settle a saddle, and its search for lower states, in the DFT code, 5 runs (97 atoms): 268 to 2,142 s each on 16 vCPUs (AMD EPYC, AMD EPYC 9755, Intel Xeon).", "RPBE single points that steer the search in the DFT code (97 atoms): 170 s on 16 vCPUs (AMD EPYC)."]}